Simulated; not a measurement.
{"formula": "B2CS", "space_group": "I-42d", "property": "lattice thermal conductivity", "of": {"temperature_K": 300}, "method": {"name": "the phonons' Boltzmann equation with three-phonon, four-phonon and isotope scattering, and wave-like tunnelling between branches, on forces from r²SCAN", "program": "The DFT code, phono3py 4.13 and FourPhonon 1.3, with our own scripts for the force constants", "known_error": "In our test of r²SCAN near 300 K on 44 crystals that are bonded in three dimensions, it lay typically 13% above single crystals' measured values and 50% above polycrystals', and one in ten was off by a factor of 2."}, "notes": ["The crystal is taken as perfectly ordered, and any mixing of its elements on one kind of site, as in a solid solution, would usually lower the conductivity, and greatly if their masses differ widely.", "The conductivity is a mean over directions, for the perfect lattice as it is at 0 K, whether or not that survives to this temperature.", "The force constants were fitted to the forces in 140 randomly displaced supercells, with Born charges found by perturbation theory with r²SCAN.", "The strongest bonds set the cubic forces' share, which says little of a loosely held atom.", "The carriers' medians are weighted by the heat that each mode carries, and that of the free path needn't be the product of the other two. These medians follow whichever modes still carry the heat, so more scattering can raise them.", "Branches are counted from the lowest at each wavevector.", "The phonons' mesh has 1,210 wavevectors, and a listed mode's share of the heat is that of all its equivalent wavevectors together. The modes nearest Γ also stand for the longer waves that the mesh misses, so their shares, and those of the lowest frequencies, depend on the mesh.", "The grains' walls are taken to scatter every phonon. The values by axis within one grain have the bulk crystal's tunnelling.", "Wavevectors q are in the reciprocal axes of the conventional cell.", "The remaining notes are on the crystal's structure and ground state.", "The gap in r²SCAN is typically 20 to 30% too narrow, by our tests."], "structure": {"cell": {"a": 4.149, "c": 8.201}, "sites": [["B", "8d", 0.1853, 0.25, 0.125], ["C", "4a", 0, 0, 0], ["S", "4b", 0, 0, 0.5]], "relaxed_in": "r²SCAN", "starting_structure": "a calculated one from the Alexandria database"}, "values": {"conductivity_W_per_m_K": 140, "conductivity_by_axis_W_per_m_K": {"a": 130, "b": 130, "c": 150}, "isotopically_pure_conductivity_W_per_m_K": 160, "conductivity_in_100_nm_grains_W_per_m_K": 52, "conductivity_by_axis_within_one_100_nm_grain_W_per_m_K": {"a": 53, "b": 53, "c": 50}, "frequency_below_which_heat_is_carried_in_100_nm_grains_cm-1": {"50%": 285, "90%": 492}, "percent_of_heat_by_the_lowest_three_branches_in_100_nm_grains": 68, "lattice_thermal_diffusivity_mm2_per_s": 58, "isochoric_heat_capacity_MJ_per_m3_K": 2.36, "heat_carriers": {"median_free_path_nm": 160, "median_speed_km_per_s": 7.5, "median_lifetime_ps": 21, "percent_of_heat_capacity_that_carries_half_the_heat": 2.3}, "frequency_below_which_heat_is_carried_cm-1": {"50%": 202, "90%": 405}, "percent_of_heat_by_frequency_cm-1": {"0 to 100": 21, "100 to 150": 16, "150 to 200": 11, "200 to 250": 16, "250 to 300": 15, "300 to 350": 6, "350 to 400": 5, "400 to 450": 3, "450 to 500": 3, "over 500": 4}, "percent_of_heat_by_branch": {"1": 39, "2": 21, "3": 25, "4": 2, "5": 3, "6": 3, "7 to 24": 8}, "modes_that_carry_the_most_heat": [{"branch": 1, "at": "q = (1/11, 0, 1/5)", "equivalent_wavevectors": 8, "frequency_cm-1": 84, "speed_km_per_s": 7.5, "lifetime_ps": 320, "percent_of_heat": 8.2}, {"branch": 3, "at": "q = (1/11, 0, 0)", "equivalent_wavevectors": 4, "frequency_cm-1": 90, "speed_km_per_s": 12, "lifetime_ps": 140, "percent_of_heat": 5.3}, {"branch": 3, "at": "q = (0, 0, 1/5)", "equivalent_wavevectors": 2, "frequency_cm-1": 100, "speed_km_per_s": 12, "lifetime_ps": 200, "percent_of_heat": 4.2}, {"branch": 1, "at": "q = (1/11, 1/11, 0)", "equivalent_wavevectors": 4, "frequency_cm-1": 81, "speed_km_per_s": 7.7, "lifetime_ps": 200, "percent_of_heat": 2.6}, {"branch": 3, "at": "q = (1/11, 0, 1/5)", "equivalent_wavevectors": 8, "frequency_cm-1": 142, "speed_km_per_s": 12, "lifetime_ps": 23, "percent_of_heat": 1.6}, {"branch": 1, "at": "q = (2/11, 1/11, 1/5)", "equivalent_wavevectors": 16, "frequency_cm-1": 145, "speed_km_per_s": 7.7, "lifetime_ps": 37, "percent_of_heat": 1.5}, {"branch": 1, "at": "q = (2/11, 1/11, 2/5)", "equivalent_wavevectors": 16, "frequency_cm-1": 170, "speed_km_per_s": 6.5, "lifetime_ps": 55, "percent_of_heat": 1.4}, {"branch": 1, "at": "q = (1/11, 1/11, 1/5)", "equivalent_wavevectors": 8, "frequency_cm-1": 103, "speed_km_per_s": 7.4, "lifetime_ps": 63, "percent_of_heat": 1.4}], "heat_capacity_weighted_anharmonic_linewidth_percent_of_frequency": 0.15, "cubic_forces_at_classical_thermal_displacements_percent_of_harmonic": 9, "four_phonon_percent_of_heat_carrying_phonons_scattering": 1, "tunnelling_percent_of_conductivity": 0}, "ground_state": {"method": "r²SCAN", "program": "dft", "energy_above_hull_meV_per_atom": 75, "magnetic_order": "none"}, "notes_on_the_results": {"notes": ["The conductivity would be 1% higher without four-phonon scattering, and 1% lower in the relaxation-time approximation.", "Our own correction for the longest sound waves, which phono3py's mesh samples poorly, gives 12% of the conductivity.", "By the fitted force constants, the lowest optical mode at Γ is 403 cm⁻¹, moving the atoms mostly perpendicular to c, with 87% of its kinetic energy on S and 10% on B; and the lowest mode of the waves that double the cell, at q = (1/2, 1/2, 0), is 300 cm⁻¹, with 75% of its kinetic energy on S and 19% on B.", "A separate calculation of its harmonic spectrum, by frozen waves, found no imaginary mode at its own wavevectors."]}, "run_times": {"this_property": ["Drawing of randomly displaced supercells: 1 s on 4 vCPUs (AMD EPYC).", "r²SCAN single point, 108 runs: from 8 s (24 atoms, 36 k-points) to 16 s (32 atoms, 32 k-points) on 4 vCPUs (AMD EPYC), summing to 20 min.", "r²SCAN single point, 36 runs: from 5 s (40 atoms, 24 k-points) to 14 s (40 atoms, 60 k-points) on 16 vCPUs (AMD EPYC), summing to 4.5 min.", "r²SCAN DFPT permittivity and Born charges with their ground state (8 atoms, 200 k-points, 11×11×11 k-mesh for the density and further k-points of its own for the field's response): 34 s on 4 vCPUs (AMD EPYC).", "phono3py and FourPhonon, phonon Boltzmann transport with three-phonon scattering and randomly sampled four-phonon processes, after a fit of force constants to given forces (8 atoms, 1,210 three-phonon q-points): 3.1 min on 16 vCPUs (AMD EPYC).", "Together these used 3.4 vCPU-hours."]}}